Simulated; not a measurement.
{"formula": "K2CrO4", "space_group": "Pnma", "property": "effective masses", "method": {"name": "r²SCAN without spin–orbit coupling or phonons, as the bare bands' conductivity masses, averaged over each edge's carriers at 300 K", "program": "The DFT code and BoltzTraP2 26.3.1"}, "notes": ["A carrier's mass is the harmonic mean over directions.", "The distance to the next band is the least at one k-point, among the states within 0.1 eV of the edge.", "A density-of-states mass gives the effective density of states at 300 K, and can lie under the conductivity mass where a band isn't parabolic.", "The remaining notes are on the crystal's structure and ground state.", "In a chromate or an alkali metal's vanadate, the gap in r²SCAN can be too wide, as four were by 15 to 23% in our tests."], "caution": "Some of these results are doubtful; see the notes after them.", "structure": {"cell": {"a": 7.632, "b": 5.857, "c": 10.349}, "sites": [["K", "4c", 0.0125, 0.25, 0.1978], ["K", "4c", 0.3363, 0.25, 0.9157], ["Cr", "4c", 0.2713, 0.25, 0.5782], ["O", "4c", 0.1996, 0.25, 0.4282], ["O", "4c", 0.4856, 0.25, 0.581], ["O", "8d", 0.1962, 0.0214, 0.6513]], "relaxed_in": "r²SCAN", "starting_structure": "a measured one from the Crystallography Open Database"}, "values": {"electron_mass_mₑ": 9.4, "electron_masses_by_direction_mₑ": {"along a": 6.1, "along c": 11, "along b": 15}, "electron_density_of_states_mass_mₑ": 8.0, "effective_density_of_conduction_states_at_300_K_per_cm3": 5.7e+20, "conduction_bottom_at": "Γ", "distance_to_the_next_conduction_band_eV": 0.0, "hole_mass_mₑ": 6.0, "hole_masses_by_direction_mₑ": {"along b": 4.1, "along a": 7.5, "along c": 8.2}, "hole_density_of_states_mass_mₑ": 6.4, "effective_density_of_valence_states_at_300_K_per_cm3": 4.1e+20, "valence_top_at": "Γ", "distance_to_the_next_valence_band_eV": 0.0}, "ground_state": {"method": "r²SCAN", "program": "dft", "energy_above_hull_meV_per_atom": 0, "magnetic_order": "none"}, "notes_on_the_results": {"notes": ["A check of the slopes at some points suggests that the interpolation makes the holes about 9% too heavy."], "on_the_method": {"known_error": "We have no test on bands as narrow as its electrons' and holes', whose masses depend strongly on the functional, and whose real carriers often hop as small polarons."}}, "run_times": {"this_property": ["r²SCAN single point with band energies, 5 runs (28 atoms, 24 k-points): from 13 s (bands at 47 k-points) to 60 s (bands at 320 k-points) on 16 vCPUs, summing to 3.1 min.", "BoltzTraP2, band interpolation and Boltzmann transport (28 atoms, 20 bands, 219 irreducible k-points): 7 s on 4 vCPUs (AMD EPYC).", "Together these used 50 vCPU-minutes."]}}